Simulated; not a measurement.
{"material": "amorphous Al₀.₅Ti₀.₅O₁.₅N₀.₁₇ on GaN", "family": "amorphous insulators on GaN and silicon carbide", "design": {"channel": "GaN", "host": "Al", "guest": "Ti", "share": 0.5, "nitrogen": 0.1}, "what": "band alignment of amorphous Al₀.₅Ti₀.₅O₁.₅N₀.₁₇ on GaN(0001)", "method": "The line-up is the mean of 10 stacks in r²SCAN, and the insulator's edges are the median of 6 vibrating cells in dielectric-dependent PBE0. All were quenched with the learned potential PET-MAD. The channel's edges are HSE06's, with spin–orbit coupling. The code is our DFT code, but for the channel's lattice and spin–orbit shift and the permittivity, which are VASP's. The interfaces are abrupt, with no interlayer. A stack has a gap if r²SCAN gives it over 0.3 eV at its one k-point. The others are averaged in, and the barriers are unsound if they are the majority. The optical permittivity is from r²SCAN in VASP.", "check_against_measurements": {"summary": "Barriers for holes were compared with 18 photoemission values from three groups, mostly of simple oxides on GaN. A change of insulator within one group's values was 0.63 eV off, against 1.03 eV for predicting no change, but among the metal oxides alone it was hardly better than predicting no change. Barriers for electrons failed the same check (1.6 eV off, no better than no change), and oxynitrides, the interface's own dipole and the other properties are unchecked.", "properties": {"barrier for holes": {"bar": "missed, with an error in a change of 0.63 eV, where 0.5 was allowed and predicting no change gives 1.03", "least_change_taken_as_resolved": "0.65 eV"}}, "failed": {"barrier for electrons": "an error in a change of 1.63 eV, against a bar of 0.50 and 1.60 for predicting no change"}}, "known_limit": "Against 12 measured cases on GaN and SiC, ten of this method's conduction edges were within about 0.8 eV, as often high as low. MgO's was about 3 eV too low, and that of an oxide of Al and Ti 1.5 eV too high. So a change in the barrier for electrons between insulators was no better than predicting none.", "caveats": ["By our own rule, a cell is partly crystallised if its cations' strongest Bragg peak is over half a perfect crystal's. Glassy ones have 0.15 to 0.4 of it, and some lie between.", "The hybrid's gaps of these glasses can miss those of real films by about 2 eV either way. Silica's is 9.9 eV against a measured 8.9 (Afanas'ev and Stesmans, 2000), and MgO's barriers on GaN are 2.3 eV for holes and 0.1 for electrons, against a measured 1.2 and 2.8 (Supardan and colleagues, 2019)."], "why_null": "On GaN, this method put the conduction edge about 3 eV too low for MgO, and 1.5 eV too high for an oxide of Al and Ti, so it gives no barrier for electrons for insulators like those.", "against_photoemission": "This very pair wasn't compared. In the check's Al₀.₆₄Ti₀.₃₆O₁.₆₈ on GaN, the insulator's conduction edge over the channel's valence edge is 1.55 eV above one group's measured value, and the barrier for holes is 0.66 eV above one group's measured value. Nitrogen moves the valence edge, and this design may miss by another amount.", "percent_of_stacks_with_a_gap": 100.0, "channel_gap_ev": 3.154, "values": {"electron_barrier_ev": null, "hole_barrier_ev": 0.647, "insulator_gap_ev": 4.871, "density_g_cm3": 3.185, "optical_permittivity": 3.924}, "standard_errors_of_sampling": {"electron_barrier_ev": null, "hole_barrier_ev": 0.081, "insulator_gap_ev": 0.092, "density_g_cm3": 0.039, "optical_permittivity": 0.059}, "partly_crystallised_but_counted_with_the_rest": {"stacks": "0 of 10", "cells_of_the_glass": "0 of 6"}, "definitions": "The barrier for holes is the channel's valence edge less the insulator's, and that for electrons is the insulator's conduction edge less the channel's. By our own rule, the glass's valence edge passes over one filled level for every 20 anions, which in oxides usually puts it 0.2 to 0.7 eV under the highest, and with nitrogen can put it further. Its conduction edge passes over up to as many empty levels that are spread over fewer than ten atoms.", "run_times": ["r²SCAN and HSE06 on the channel's crystal in our DFT code (4 atoms): 11 s on 16 vCPUs (Intel Xeon).", "melt, quench and vibrations of the glass with PET-MAD, 6 runs (112 atoms): 2,227 to 2,305 s each on 4 vCPUs (AMD EPYC).", "r²SCAN relaxation of the glass in our DFT code, 6 runs (112 atoms): 220 to 938 s each on 16 vCPUs (AMD EPYC).", "levels of the glass in our DFT code, once with HSE06 and twice with dielectric-dependent PBE0, 6 runs (112 atoms): 280 to 652 s each on 16 vCPUs (AMD EPYC).", "melt and quench of the insulator on the channel with PET-MAD, 10 runs (294 atoms): 1,378 to 2,989 s each on 16 vCPUs (AMD EPYC).", "r²SCAN relaxation of the stack in our DFT code, 10 runs (384 atoms): 382 to 1,257 s each on 16 vCPUs (AMD EPYC, Intel Xeon)."]}